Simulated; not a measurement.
{"formula": "KCuFeCl5", "space_group": "C2/c", "property": "refractive index and optical absorption", "method": {"name": "r²SCAN+U+rVV10 by independent particles, moved to HSE06's gap, without excitons, local fields, phonons or spin–orbit coupling", "program": "dft", "known_error": "We have no test on magnets, and in our tests on 54 other crystals with direct gaps over 1.2 eV, it missed the refractive index measured below the gap by 3% on average."}, "notes": ["HSE06 can hold up moments and open a false gap in a compound that is really a metal, as many with one d electron or a mixed valence are.", "The onsets share the error of HSE06's gap. In our tests on 44 magnetic insulators of 3d metals, HSE06 missed the measured gap, mostly an edge of absorption, by 0.7 eV on average, and was usually too wide.", "Coordinates of k are in the reciprocal axes of the conventional cell.", "The remaining notes are on the crystal's structure and ground state.", "r²SCAN binds monovalent Cu in halides too weakly against divalent Cu and the metal, by 0.3 to 0.5 eV for each Cu atom in our tests against measurement. So it makes the real CuCl, CuBr and CuI unstable, and halides with less Cu too stable.", "r²SCAN+U+rVV10 can choose the wrong magnetic order, or give one to a crystal that really has none."], "caution": "Some of these results are doubtful; see the notes after them.", "values": {"refractive_index_at_long_wavelengths": 2.21, "electronic_permittivity": 4.9, "refractive_index_at_589_nm": 1.64, "refractive_index_at_589_nm_by_polarisation": {"along b": 1.39, "at 19° from c": 1.68, "at 37° from a": 1.82}, "birefringence_at_long_wavelengths": 0.748, "birefringence_at_589_nm": 0.437, "abbe_number": null, "onset_of_direct_absorption_at_1_per_μm_eV": 0.94, "onset_above_band_gap_eV": 0.06, "onset_of_direct_absorption_at_10_per_μm_eV": 1.02, "direct_absorption_at_589_nm_per_μm": 1.6, "efficiency_of_an_ideal_solar_cell_0.5_μm_thick_by_direct_absorption_percent": 26.5}, "structure": {"cell": {"a": 8.625, "b": 11.256, "c": 8.481, "beta": 108.15}, "sites": [["K", "4e", 0, 0.353, 0.25], ["Cu", "4a", 0, 0, 0], ["Fe", "4e", 0, 0.6956, 0.25], ["Cl", "4e", 0, 0.0738, 0.25], ["Cl", "8f", 0.1226, 0.1809, 0.6085], ["Cl", "8f", 0.172, 0.4162, 0.9528]], "relaxed_in": "r²SCAN+U+rVV10 (U = 2.5 eV on Fe)", "starting_structure": "a calculated one from the Alexandria database"}, "ground_state": {"method": "r²SCAN+U+rVV10", "program": "dft", "energy_above_hull_meV_per_atom": 49, "magnetic_order": "ferromagnetic", "kind_of_order_is_decided_in_this_method": false}, "notes_on_the_results": {"notes": ["Every transition is moved up by 0.54 eV, which makes the least direct gap 0.94 eV, as in HSE06. The band gap in HSE06 is 0.88 eV, and without phonons nothing is absorbed between the two.", "The transition across r²SCAN+U+rVV10's least direct gap, at a point near k = (0.46, 0, 0.06), is weak: its Kane energy 2|p|²/m is 0.12 eV, as a mean over polarisations. No transition at that point up to 3.0 eV higher has a mean Kane energy of 1 eV. But absorption is strong just above that gap, so the transition across the least direct gap doesn't describe the edge.", "Some polarisation reaches 1 per μm at 0.94 eV, and at 1.45 eV all of them do, a spread of 0.51 eV. The first polarisation lies along b and the last perpendicular to the bc plane, 90° apart.", "Up to 8 eV, the mean ε₂, smoothed by 0.1 eV, has peaks of 4.1 at 1.1 eV, 5.1 at 1.5 eV, 0.99 at 2.9 eV and 1.2 at 5.1 eV.", "Light of 589 nm lies above the direct gap, so the index there is the real part of a complex one, which we haven't tested and which can change fast with the wavelength. The mean index rises by 0.4105 from 656 to 486 nm, for an Abbe number of 1.6, which doesn't count, since the crystal absorbs at or near those wavelengths.", "Sunlight (AM1.5G) offers 52.1 mA/cm² above the band gap of 0.88 eV, of which a film 500 nm thick on a mirror, with no reflection at its front, absorbs 48.8 by direct transitions. With only the radiative loss of a perfect absorber with that gap, a film's efficiency would be 26.5%. That is as uncertain as the absorption near the edge.", "The shift exceeds the gap that it corrects, so the strength of the absorption near the edge is uncertain. Where that absorption is strong, the index is uncertain too, even at long wavelengths. In a magnet one shift for all transitions is crude, and those within an ion's own shell, which colour many such crystals, are missing.", "The remaining notes are on the crystal's structure and ground state.", "The magnetic order is undecided, since the lowest states are too close to rank with confidence.", "The gap depends on the order: in r²SCAN+U+rVV10 and on the same k-points, another state, with opposed spins and no net moment, has a gap that is 0.10 eV wider.", "The crystal has moments on Cu, which has no U, and in our tests on such compounds the gap in r²SCAN+U+rVV10 was typically a third of HSE06's."]}, "run_times": {"this_property": ["HSE06 single point with band energies, 2 runs (16 atoms, 18 k-points, bands at 6 k-points, spin-polarised): 79 to 89 s each on 16 vCPUs (Intel Xeon).", "PBEsol+U single point, 2 runs (16 atoms, 8 k-points, spin-polarised): 17 to 18 s each on 4 vCPUs (Intel Xeon).", "PBEsol+U search for the lowest filling of the orbitals (16 atoms, 8 k-points, spin-polarised, light settings): 3.8 min on 4 vCPUs (Intel Xeon).", "r²SCAN+U+rVV10 single point with independent-particle optics (16 atoms, 144 k-points, 166 bands, k·p interpolation between the k-points, spin-polarised): 1.8 min on 16 vCPUs (Intel Xeon).", "r²SCAN+U+rVV10 single point with independent-particle optics (16 atoms, 144 k-points, 1 k-point for the optics, 31 empty bands, spin-polarised): 2.1 min on 16 vCPUs (Intel Xeon).", "Together these used 2.1 vCPU-hours."]}}